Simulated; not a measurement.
{"formula": "Mg30ZnCrO32", "space_group": "P4/mmm", "property": "Bader charges", "method": {"name": "r²SCAN+U (U = 1 eV on Cr), with Bader's analysis of the density", "program": "our DFT code", "known_error": "In our tests on over 100 crystals, our DFT code's and VASP's mean charges of an element differed by 0.01 e in the median, and by about 0.3 e at most, in perchlorates, where our DFT code's match a calculation with all the electrons."}, "notes": ["Sites are numbered by element in the order of the structure's list, and are given only where an element's atoms differ by 0.05 e or more.", "A Bader charge is not an oxidation state: in a salt it's usually smaller, and in an alloy it also counts how the atoms share the space.", "Our own script averages the atoms' charges, and gives any maximum of the density on a bond between two like atoms of a non-metal or metalloid to those atoms.", "The remaining notes are on the crystal's structure and ground state.", "In our tests on oxides, the gap in r²SCAN with a U missed measured ones by 0.5 eV on average, and was about as often too wide as too narrow.", "r²SCAN+U can choose the wrong magnetic order, or give one to a crystal that really has none."], "caution": "The crystal's structure or ground state is in some doubt; see the notes after the results.", "values": {"mean_charges_e": {"Mg": 1.74, "Zn": 1.29, "Cr": 1.42, "O": -1.72}, "charges_of_unlike_sites_e": {"O1": -1.74, "O2": -1.62, "O3": -1.74, "O4": -1.74, "O5": -1.74, "O6": -1.68, "O7": -1.68, "O8": -1.74}, "mean_basin_volumes_Å3": {"Mg": 4.5, "Zn": 8.3, "Cr": 9.2, "O": 14.0}}, "structure": {"cell": {"a": 8.41, "c": 8.468}, "sites": [["Mg", "1a", 0, 0, 0], ["Mg", "1b", 0, 0, 0.5], ["Mg", "2e", 0, 0.5, 0.5], ["Mg", "2f", 0, 0.5, 0], ["Mg", "4j", 0.25, 0.25, 0], ["Mg", "4k", 0.2496, 0.2496, 0.5], ["Mg", "8s", 0.2502, 0, 0.2497], ["Mg", "8t", 0.2503, 0.5, 0.2474], ["Zn", "1c", 0.5, 0.5, 0], ["Cr", "1d", 0.5, 0.5, 0.5], ["O", "2g", 0, 0, 0.2506], ["O", "2h", 0.5, 0.5, 0.2357], ["O", "4i", 0, 0.5, 0.2516], ["O", "4l", 0.2491, 0, 0], ["O", "4m", 0.2502, 0, 0.5], ["O", "4n", 0.2426, 0.5, 0], ["O", "4o", 0.2506, 0.5, 0.5], ["O", "8r", 0.2503, 0.2503, 0.2503]], "relaxed_in": "r²SCAN+U (U = 1 eV on Cr)", "starting_structure": "a calculated one from the Materials Project"}, "ground_state": {"method": "r²SCAN+U", "program": "our DFT code", "energy_above_hull_meV_per_atom": 27, "magnetic_order": "ferromagnetic", "kind_of_order_is_decided_in_this_method": false}, "notes_on_the_results": {"notes": ["The remaining notes are on the crystal's structure and ground state.", "The magnetic order is undecided, since the lowest states are too close to rank with confidence. The spins lie 8.4 Å or more apart and hardly couple, so they would be paramagnetic at all but the lowest temperatures."]}, "run_times": {"this_property": ["Our DFT code, r²SCAN+U single point with Bader charges (64 atoms, 128 k-points, spin-polarised): 1.8 min on 16 vCPUs (AMD EPYC)."]}}